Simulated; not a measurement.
{"material": "amorphous Ta₆₅Zn₃₅ oxide", "family": "optical oxide films and glasses", "design": {"base": "Ta", "second": "Zn", "second_percent": 35, "third": null, "third_percent": 0, "fourth": null, "fourth_percent": 0}, "nominal_atomic_percent": {"O": 66.39, "Ta": 21.85, "Zn": 11.76}, "method": "One cell of this glass, which learned potentials quenched from the melt and DFT then relaxed. One cell's values scatter about the glass's. Springs kept the hot anions from pairing. So fast a quench leaves more disorder than a real glass has, and the composition may really crystallise or unmix. VASP then calculated the cells in r²SCAN+rVV10 at one k-point, without spin. A cell counts as relaxed if no force is over 0.15 eV/Å. A learned potential proposes how the ions follow a strain or a field, and directions in which it slides are pinned. That can leave one cell's modulus a fifth too high. The moduli are Voigt's averages, an upper bound. Neighbours are counted within 1.32 times the cation's usual distance to its three nearest anions, and their means are over the cations. The mean bond length averages each kind of bond's median. The formation energy is from the elements' crystals and molecules, whose runs had their own cutoff and k-meshes, with no correction. The electrons' responses are plain r²SCAN's. The spectrum is of independent electrons on a finer mesh, with the empty bands raised by HSE06's shift. Tauc's line is fitted where α is 30,000 to 200,000 per cm, and no gap is given where it ends well below the cells' lowest transitions. The index is at 633 nm, from ε∞ in a finite field, with that spectrum's dispersion.", "check_against_measurements": {"summary": "Against measurements on dense films and bulk glasses of oxides and oxynitrides, this method's mean error, and its root-mean-square error in a change, were: density 1% low and 5% (45 cases); Young's modulus 18% low and 21% (29 cases); index 1% high and 3% (34 cases); dielectric constant κ 3% low and 37% (76 cases); Tauc gap 13% low and 23% (31 cases, and 1 with no value). Over amorphous materials of all sorts, they were 1% high and 2% for 50 bond lengths, and 1% high and 13% for 53 coordination numbers. No formation energy or thermal conductivity was compared.", "properties": {"density": {"bar": "met", "least_change_taken_as_resolved": "12%"}, "Young's modulus": {"bar": "missed, with an error in a change of 21% (23% among films), against a bar of 11% and 64% for predicting no change", "least_change_taken_as_resolved": "26%"}, "refractive index": {"bar": "missed, with an error in a change of 4.1% among films, against a bar of 3.5% and 19% for predicting no change", "least_change_taken_as_resolved": "7%"}, "dielectric constant κ": {"bar": "missed, with an error in a change of 37% (45% among films), against a bar of 15% and 90% for predicting no change", "least_change_taken_as_resolved": "57%"}, "Tauc gap": {"bar": "missed, with an error in a change of 23%, against a bar of 9% and 39% for predicting no change", "least_change_taken_as_resolved": "26%"}, "mean bond length": {"bar": "missed, with an error in a change of 2.7% among films, against a bar of 2% and 22% for predicting no change", "least_change_taken_as_resolved": "4%"}, "mean coordination number": {"bar": "missed, with an error in a change of 13% (15% among films), against a bar of 10% and 69% for predicting no change", "least_change_taken_as_resolved": "17%"}}}, "atoms_in_the_cell": {"O": 67, "Ta": 22, "Zn": 12}, "density_g_per_cm3": 7.316, "youngs_modulus_gpa": 91.892, "mean_coordination": 5.176, "mean_bond_length_angstrom": 1.958, "formation_energy_ev_per_atom": -2.693, "bulk_modulus_gpa": 87.85, "shear_modulus_gpa": 34.659, "failures": [], "structure_from_the_learned_potential": {"cubic_cell_side_angstrom": 10.991, "positions_angstrom": {"O": [[6.874, 3.672, 4.819], [2.059, 8.428, 1.119], [4.666, 1.143, 1.261], [10.86, 6.745, 7.346], [8.71, 4.648, 7.572], [2.36, 4.511, 8.509], [5.752, 4.762, 9.17], [9.793, 1.233, 9.678], [7.608, 8.568, 4.527], [5.621, 7.561, 2.768], [10.525, 4.428, 5.59], [0.499, 5.257, 2.707], [10.784, 3.531, 0.671], [5.251, 7.141, 5.944], [7.434, 0.951, 10.9], [0.538, 9.234, 6.232], [5.748, 4.752, 1.983], [10.613, 7.229, 1.336], [8.3, 8.196, 1.776], [7.045, 2.166, 2.298], [5.742, 10.531, 3.357], [6.507, 7.939, 8.209], [7.199, 7.139, 10.603], [3.272, 5.992, 1.745], [8.837, 7.897, 6.901], [10.479, 2.203, 7.099], [2.097, 1.73, 6.476], [7.874, 1.759, 7.839], [8.356, 3.48, 10.073], [3.398, 3.795, 10.569], [2.55, 6.803, 6.35], [7.546, 6.123, 5.774], [2.067, 7.642, 9.148], [4.506, 1.991, 8.76], [10.015, 6.902, 4.612], [8.05, 10.679, 2.41], [2.162, 3.667, 4.956], [8.099, 9.4, 10.197], [1.154, 5.544, 0.207], [1.367, 1.967, 10.35], [4.434, 3.876, 6.717], [3.606, 10.496, 6.799], [10.679, 9.926, 3.477], [3.275, 0.733, 4.332], [0.575, 10.391, 8.398], [1.861, 7.413, 3.708], [6.173, 9.772, 6.167], [3.847, 8.986, 4.582], [0.054, 1.77, 4.196], [9.782, 1.618, 2.024], [9.206, 5.906, 10.788], [9.077, 10.17, 7.822], [1.803, 0.51, 2.036], [4.381, 9.448, 9.328], [2.298, 10.383, 10.398], [8.483, 0.949, 4.89], [10.963, 3.985, 9.055], [4.396, 2.809, 3.716], [4.236, 5.483, 4.327], [10.684, 10.27, 0.379], [5.295, 1.405, 5.848], [6.082, 9.674, 0.83], [4.655, 7.594, 10.776], [2.383, 3.051, 2.113], [10.299, 8.195, 9.563], [6.379, 10.573, 8.869], [8.664, 4.621, 2.397]], "Ta": [[3.656, 2.568, 5.532], [0.529, 2.82, 5.65], [9.509, 6.015, 6.108], [9.369, 3.186, 8.444], [8.124, 0.244, 9.004], [0.61, 0.237, 10.089], [7.022, 3.854, 2.961], [10.171, 5.196, 1.332], [9.488, 0.429, 3.468], [4.248, 3.784, 8.828], [3.314, 1.458, 2.529], [6.174, 8.726, 9.882], [3.51, 7.117, 4.898], [9.063, 7.868, 0.05], [4.725, 10.517, 5.221], [6.885, 8.858, 2.866], [2.989, 8.596, 10.341], [6.456, 0.442, 1.426], [10.404, 8.73, 7.743], [1.492, 3.905, 10.255], [6.916, 7.98, 6.317], [1.584, 6.694, 1.929]], "Zn": [[0.227, 8.349, 4.54], [5.15, 6.488, 1.262], [1.652, 6.201, 7.896], [0.84, 9.834, 1.871], [3.714, 4.426, 2.783], [7.185, 1.884, 5.936], [1.716, 10.724, 6.773], [5.752, 5.111, 5.687], [4.544, 0.166, 8.368], [0.573, 2.367, 2.197], [9.034, 2.198, 0.367], [7.438, 5.227, 9.895]]}}, "structure_relaxed_by_dft": {"cubic_cell_side_angstrom": 10.983, "positions_angstrom": {"O": [[6.895, 3.661, 4.845], [2.088, 8.416, 1.128], [4.648, 1.123, 1.264], [10.856, 6.741, 7.311], [8.711, 4.678, 7.581], [2.371, 4.489, 8.523], [5.77, 4.79, 9.172], [9.783, 1.203, 9.683], [7.621, 8.588, 4.535], [5.622, 7.557, 2.776], [10.51, 4.417, 5.579], [0.494, 5.266, 2.728], [10.781, 3.524, 0.688], [5.239, 7.171, 5.946], [7.413, 0.98, 10.887], [0.531, 9.24, 6.201], [5.751, 4.747, 1.978], [10.636, 7.245, 1.338], [8.311, 8.204, 1.784], [7.033, 2.155, 2.33], [5.731, 10.515, 3.372], [6.526, 7.963, 8.207], [7.234, 7.176, 10.598], [3.285, 5.983, 1.718], [8.832, 7.878, 6.865], [10.464, 2.195, 7.088], [2.103, 1.764, 6.486], [7.876, 1.773, 7.836], [8.362, 3.482, 10.058], [3.405, 3.794, 10.582], [2.549, 6.772, 6.36], [7.52, 6.135, 5.765], [2.066, 7.612, 9.147], [4.509, 2.002, 8.736], [9.977, 6.877, 4.562], [8.025, 10.673, 2.406], [2.154, 3.653, 4.916], [8.109, 9.44, 10.196], [1.145, 5.527, 0.23], [1.35, 1.935, 10.355], [4.43, 3.902, 6.723], [3.587, 10.498, 6.78], [10.659, 9.898, 3.473], [3.252, 0.75, 4.33], [0.563, 10.378, 8.393], [1.863, 7.393, 3.712], [6.157, 9.799, 6.167], [3.818, 8.981, 4.562], [0.032, 1.764, 4.181], [9.766, 1.577, 2.005], [9.233, 5.932, 10.792], [9.047, 10.142, 7.806], [1.778, 0.498, 2.01], [4.376, 9.442, 9.308], [2.292, 10.354, 10.381], [8.474, 0.909, 4.908], [10.972, 3.968, 9.051], [4.396, 2.804, 3.696], [4.249, 5.473, 4.329], [10.653, 10.154, 0.368], [5.278, 1.415, 5.827], [6.086, 9.668, 0.834], [4.68, 7.586, 10.759], [2.366, 3.059, 2.073], [10.29, 8.188, 9.524], [6.354, 10.592, 8.889], [8.66, 4.589, 2.397]], "Ta": [[3.662, 2.592, 5.533], [0.53, 2.816, 5.639], [9.485, 6.012, 6.081], [9.365, 3.187, 8.425], [8.12, 0.243, 9.003], [0.595, 0.197, 10.1], [7.009, 3.853, 2.983], [10.168, 5.2, 1.347], [9.478, 0.411, 3.475], [4.265, 3.798, 8.839], [3.287, 1.46, 2.516], [6.178, 8.753, 9.885], [3.507, 7.105, 4.905], [9.097, 7.908, 0.061], [4.7, 10.515, 5.194], [6.888, 8.863, 2.87], [3.004, 8.567, 10.333], [6.452, 0.462, 1.421], [10.396, 8.715, 7.707], [1.49, 3.87, 10.281], [6.903, 8.013, 6.316], [1.594, 6.682, 1.926]], "Zn": [[0.22, 8.315, 4.527], [5.174, 6.478, 1.254], [1.634, 6.162, 7.903], [0.839, 9.792, 1.876], [3.719, 4.427, 2.771], [7.178, 1.871, 5.936], [1.695, 10.743, 6.763], [5.762, 5.12, 5.71], [4.519, 0.17, 8.356], [0.553, 2.362, 2.214], [9.031, 2.208, 0.367], [7.471, 5.262, 9.883]]}}, "run_times": ["melt and quench on the learned potential PET-MAD-S 1.6 (with VASP's single points, to correct its pressure), 6 runs (99 to 101 atoms): 4,077 to 11,780 s each on 4 vCPUs (AMD EPYC, Intel Xeon).", "r²SCAN+rVV10 relaxation in VASP, 6 runs (99 to 101 atoms): 1,154 to 2,786 s each on 16 vCPUs (AMD EPYC, Intel Xeon).", "r²SCAN response to a field in VASP, 4 runs (101 atoms): 1,913 to 4,194 s each on 16 vCPUs (AMD EPYC).", "r²SCAN+rVV10 force constants in VASP, 4 runs (101 atoms): 928 to 1,808 s each on 16 vCPUs (AMD EPYC, Intel Xeon).", "r²SCAN+rVV10 elastic constants in VASP, 6 runs (99 to 101 atoms): 1,846 to 3,113 s each on 16 vCPUs (AMD EPYC, Intel Xeon).", "HSE06 levels in VASP, 4 runs (101 atoms): 197 to 700 s each on 16 vCPUs (AMD EPYC, Intel Xeon).", "r²SCAN optical spectrum in VASP, 4 runs (101 atoms): 632 to 1,400 s each on 16 vCPUs (AMD EPYC, Intel Xeon).", "r²SCAN response to a field in VASP (again, by damped steps, as the Born charges had missed their sum rule) (101 atoms): 3,759 s on 16 vCPUs (Intel Xeon)."]}